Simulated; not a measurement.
{"formula": "Ta2CSb2", "space_group": "R-3m", "property": "Bader charges", "method": {"name": "r²SCAN+rVV10, with Bader's analysis of the density", "program": "our DFT code", "known_error": "In our tests on over 100 crystals, our DFT code's and VASP's mean charges of an element differed by 0.01 e in the median, and by about 0.3 e at most, in perchlorates, where our DFT code's match a calculation with all the electrons."}, "notes": ["A Bader charge is not an oxidation state: in a salt it's usually smaller, and in an alloy it also counts how the atoms share the space.", "Our own script averages the atoms' charges, and gives any maximum of the density on a bond between two like atoms of a non-metal or metalloid to those atoms.", "Electrons between the atoms, as in an electride, count as an atom's unless the density has a maximum there.", "The values leave out spin–orbit coupling."], "structure": {"cell": {"a": 3.238, "c": 32.384}, "sites": [["Ta", "6c", 0, 0, 0.3686], ["C", "3a", 0, 0, 0], ["Sb", "6c", 0, 0, 0.2268]], "relaxed_in": "r²SCAN+rVV10", "starting_structure": "a calculated one, made by putting other elements into a structure from the Materials Project or the Crystallography Open Database and relaxing it with the learned potential PET-OMat"}, "values": {"mean_charges_e": {"Ta": 1.4, "C": -2.04, "Sb": -0.38}, "mean_basin_volumes_Å3": {"Ta": 13.6, "C": 11.4, "Sb": 29.7}}, "ground_state": {"method": "r²SCAN+rVV10", "program": "our DFT code", "energy_above_hull_meV_per_atom": 91, "magnetic_order": "none"}, "run_times": {"this_property": ["Our DFT code, r²SCAN+rVV10 single point with Bader charges (5 atoms, 1,024 k-points): 19 s on 4 vCPUs (AMD EPYC)."]}}